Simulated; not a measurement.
{"formula": "AgF2", "space_group": "I4/mcm", "property": "band gap", "method": {"name": "HSE06, without phonons or spin–orbit coupling, but for the values that name the coupling", "program": "dft", "known_error": "In our one test on a compound with trivalent Cu, Ag or Au, the mixed-valent AgO, HSE06's gap was a few tenths of an eV narrower than the measured one, though it often overstates other metals' gaps between d levels."}, "notes": ["The change that spin–orbit coupling makes to the gap is from HSE06 made self-consistent with it.", "Coordinates of k are in the reciprocal axes of the conventional cell."], "caution": "The crystal's structure or ground state is in some doubt; see the notes after the results.", "structure": {"cell": {"a": 5.533, "c": 10.828}, "sites": [["Ag", "4a", 0, 0, 0.25], ["Ag", "4d", 0, 0.5, 0], ["F", "16l", 0.1808, 0.6808, 0.1269]], "relaxed_in": "r²SCAN", "starting_structure": "a calculated one from the Alexandria database"}, "values": {"band_gap_eV": 1.0, "gap_type": "indirect", "valence_top_at": "zone-boundary point k = (0.5, 0.5, 0)", "conduction_bottom_at": "Γ", "least_direct_gap_eV": 1.08, "least_direct_gap_at": "Γ", "band_gap_with_spin_orbit_eV": 0.92, "gap_type_with_spin_orbit": "direct", "valence_top_with_spin_orbit_at": "Γ", "least_direct_gap_with_spin_orbit_eV": 0.92}, "measured": ["Measured on AgF2 (alpha-AgF2, Pbca): band gap 2.2 eV (ceramic, spectroscopic ellipsometry)."], "ground_state": {"method": "r²SCAN", "program": "dft", "energy_above_hull_meV_per_atom": 23, "band_gap_eV": 0.18, "magnetic_order": "none"}, "notes_on_the_results": {"notes": ["In hindsight, the test on AgO probably shows no error of HSE06's.", "The remaining notes are on the crystal's structure and ground state.", "The crystal lies 23 meV per atom above another structure of this formula, a measured one (COD 1509321) in space group Pbca."]}, "run_times": {"this_property": ["HSE06 single point with band energies (12 atoms, 5×5×5 k-mesh, bands at 5 k-points): 37 s on 16 vCPUs (Intel Xeon).", "HSE06 single point (12 atoms, 5×5×5 k-mesh): 25 s on 16 vCPUs (Intel Xeon).", "r²SCAN+SOC single point with band energies (12 atoms, 75 k-points, with a search for the band edges over many further k-points): 13 s on 16 vCPUs (Intel Xeon).", "HSE06+SOC single point with band energies, 2 runs (12 atoms, 5×5×5 k-mesh): 81 s (bands at 3 k-points) and 2.1 min (bands at 1 k-point) on 32 vCPUs.", "Together these used 2.2 vCPU-hours."]}}